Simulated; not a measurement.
{"formula": "IrAs3", "space_group": "Im-3", "property": "the elastic constants, and the bulk, shear and Young's moduli", "method": {"name": "small strains, starting from the crystal as relaxed in LDA", "program": "our DFT code", "run_in": "LDA", "as_run": ["Our DFT code strained the relaxed crystal, in LDA."], "in_general": "The cell is strained slightly along each independent direction, its atoms are relaxed, and the elastic constants are read from the stresses, in the ground state's own method and magnetic order. The moduli are Hill's means for a dense polycrystal at 0 K. They say how a perfect crystal gives at first, and nothing of when it yields or breaks. Our DFT code, VASP or ABINIT gives the forces and stresses, and our own scripts fit the constants to them. Outside our DFT code they also relax the atoms, and they correct VASP's stress for its cutoff."}, "notes": ["Our DFT code strained the relaxed crystal, in LDA."], "structure": {"cell": {"a": 8.433}, "sites": [["Ir", "8c", 0.25, 0.25, 0.25], ["As", "24g", 0, 0.1459, 0.3479]], "relaxed_in": "LDA", "starting_structure": "a measured one from the Crystallography Open Database"}, "values": {"bulk_modulus_in_GPa": 151, "shear_modulus_in_GPa": 93, "Young's_modulus_in_GPa": 232}, "notes_on_the_results": {"notes": ["Elastic constants in GPa (atoms relaxed under strains of about 1%): C₁₁ = 288, C₁₂ = 82.3, C₄₄ = 87.6.", "A polycrystal, by Hill's mean: bulk modulus 151 GPa, shear modulus 93.4 GPa, Young's modulus 232 GPa, Poisson's ratio 0.24."]}, "run_times": {"this_calculation": ["Our DFT code, LDA relaxation in a fixed cell for the elastic constants, 2 runs (16 atoms, 10×10×10 k-mesh): 1.8 min (5 steps) and 2.7 min (4 steps) on 16 vCPUs."]}}